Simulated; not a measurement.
{"material": "P-3m1 PdTe₂(0001) on P4/mmm MnPt(110)", "family": "joints between two conductors", "design": {"substrate": "MnPt", "film": "PdTe2", "fit": 1}, "method": "One abrupt interface between two stoichiometric slabs in vacuum, at 0 K, with the film strained to the substrate. Indices are on the axes of each space group's standard setting. Each crystal was relaxed beforehand in r²SCAN+rVV10 in VASP. The learned potential PET-MAD ranked its faces and endings, and with D3 chose the arrangement, and but for magnetic metals and some other magnets set the film's thinning and inner displacements and each slab's far face, which DFT holds as they are. r²SCAN+rVV10 in our DFT code (PAW, 480 eV, dipole correction) relaxed up to 6 Å on each side of the interface, and the same atoms of each slab alone, for up to three pairs of endings. The values are those of the pair with the highest work of separation less the cost of its two cuts, which is the potential's less what the bare slabs gain in DFT.", "check_against_measurements": {"summary": "The works were compared with published values for 30 pairs. The 6 pairs of solid elements, whose values rest on estimated surface energies, were 0.27 J/m² off (root mean square), but the 24 of a metal on a carbide, nitride or boride, mostly measured as liquid drops and then raised by 28% (the median by which the solid metals' calculated surface energies exceed their liquids' measured surface tensions), were 1.3 J/m² too high on average, and their differences hardly beat predicting none (1.15 against 1.26 J/m²). The work functions of 41 faces, nearly all of elements, were 0.31 eV off, and 0.11 eV too low on average. Works between other compounds, and the distance, are unchecked. About a fifth of the library was added after this comparison: most of its magnets, ordered alloys and semimetals, every crystal of over 24 atoms, and those with Pr, Nd or a noble gas.", "properties": {"work of separation": {"bar": "missed, with an error in a change of 1.18 J/m², against a bar of 0.45 and 1.44 for predicting no change", "least_change_taken_as_resolved": "1.45 J/m²"}, "contact potential": {"bar": "missed, with an error in a change of 0.41 eV, against a bar of 0.30 and 0.82 for predicting no change", "least_change_taken_as_resolved": "0.45 eV"}}}, "warnings": ["r²SCAN often makes a magnetic metal's moments too large, as it may MnPt's.", "Nothing tests how far the two crystals would react in time, or whether this interface could be grown. Other faces, endings or oxygen contents can give very different values."], "substrate": {"formula": "MnPt", "space_group": "P4/mmm", "lattice_lengths_A": [2.826, 2.826, 3.649], "face": "(110)", "cells_in_the_ending": 1, "outer_planes_before_relaxing": "MnPt, MnPt at 2.0 Å", "on_the_relaxed_bare_face": "each element's outermost atom lies at a depth of 0.0 Å for Mn and 0.2 Å for Pt", "bare_work_function_eV": 4.58}, "film": {"formula": "PdTe2", "space_group": "P-3m1", "lattice_lengths_A": [4.056, 4.056, 5.169], "face": "(0001)", "cells_in_the_ending": 1, "outer_planes_before_relaxing": "Te, Pd at 1.4 Å, Te at 2.7 Å", "on_the_relaxed_bare_face": "each element's outermost atom lies at a depth of 0.0 Å for Te and 1.3 Å for Pd", "note": "The lattice lengths are the unstrained crystal's, and the bare levels the strained film's.", "bare_work_function_eV": 4.88}, "fit": "2 cells of PdTe₂(0001) on 2 of MnPt(110), with [11-20] along [1-10], in 29.2 Å² and 42 atoms; the film is strained by +3.9% and −1.5% in the plane and −1.1% along its normal", "values": {"work_of_separation_J_per_m2": 2.0, "shortest_distance_across_A": 2.65, "contact_potential_eV": 0.31}, "standard_errors": {}, "definitions": {"work_of_separation_J_per_m2": "The energy to part the interface into two relaxed slabs, with the film still strained.", "shortest_distance_across_A": "The shortest distance between an atom of the substrate and one of the film.", "contact_potential_eV": "The film's work function less the substrate's, on the bare faces that join."}, "search": ["the learned potential PET-MAD, with D3's dispersion, relaxed 32 placings, and has a work of separation of 2.33 J/m² for this one", "MnPt ends, before relaxing and in one cell of its face, in MnPt, MnPt at 2.0 Å", "PdTe₂ ends, before relaxing and in one cell of its face, in Te, Pd at 1.4 Å, Te at 2.7 Å", "MnPt's (110) is (100) on the fcc-like axes that are often used for it", "the potential has no spin, and was given V in place of Mn", "in the search, magnetic MnPt kept its bulk's structure throughout"], "other_endings": [], "bonding": "shortest distance across 2.65 Å (Te–Pt, the film's atom first); contacts within 1.17 times their covalent radii and 0.7 Å of both atoms' shortest: Te–Pt 6.9 per nm² at 2.65 Å, Te–Mn 6.9 per nm² at 2.80 Å", "magnetism": ["bulk MnPt is antiferromagnetic, with 4.0 µB on Mn, which came lowest from 6 collinear starts in VASP's r²SCAN before it was relaxed, by 72 meV for each magnetic atom; longer and non-collinear orders weren't tried, and the real crystal's may differ", "in our DFT code's spheres, which differ from VASP's, its magnetic atoms nearest the interface have 4.2 µB on Mn, against 4.2 µB on Mn at the bare face; inside the slab they have 4.0 µB on Mn", "MnPt's cells are counted as magnetic ones, and its slab's moments needn't cancel", "with spins started as in the bulk, the joined cell has −0.3 µB, and its parts 0.0"], "moments_of_the_structures_atoms_bohr_magnetons": [-0.04, -4.23, 4.04, -0.02, -0.0, -4.02, 4.0, -0.02, -0.0, -3.97, 4.15, 0.03, -0.04, -4.23, 4.04, -0.02, -0.0, -4.02, 4.0, -0.02, -0.0, -3.97, 4.15, 0.03, -0.0, -0.0, 0.0, -0.0, -0.01, -0.0, -0.01, -0.02, -0.02, -0.0, -0.0, 0.0, -0.0, -0.01, -0.0, -0.01, -0.02, -0.02], "structure": {"cell_A": [[0.0, 3.996, 0.0], [-7.298, 0.0, 0.0], [0.0, 0.0, 38.4]], "symbols": "Pt Mn Mn Pt Pt Mn Mn Pt Pt Mn Mn Pt Pt Mn Mn Pt Pt Mn Mn Pt Pt Mn Mn Pt Te Pd Te Te Pd Te Te Pd Te Te Pd Te Te Pd Te Te Pd Te", "substrate_atoms": 24, "positions_from_the_learned_potential_A": [[-1.82, 0.0, 6.63], [-3.65, 2.0, 6.63], [-3.65, 0.0, 8.63], [-1.82, 2.0, 8.63], [-1.82, 0.0, 10.63], [-3.65, 2.0, 10.63], [-3.65, 0.0, 12.63], [-1.82, 2.0, 12.63], [-1.82, 0.0, 14.63], [-3.65, 2.0, 14.63], [-3.65, 0.0, 16.62], [-1.82, 2.0, 16.62], [-5.47, 0.0, 6.63], [0.0, 2.0, 6.63], [0.0, 0.0, 8.63], [-5.47, 2.0, 8.63], [-5.47, 0.0, 10.63], [0.0, 2.0, 10.63], [0.0, 0.0, 12.63], [-5.47, 2.0, 12.63], [-5.47, 0.0, 14.63], [0.0, 2.0, 14.63], [0.0, 0.0, 16.62], [-5.47, 2.0, 16.62], [-1.72, 1.0, 31.77], [-2.99, 2.99, 30.43], [-0.6, 2.99, 29.1], [-1.86, 1.0, 26.69], [-3.12, 3.0, 25.35], [-0.73, 3.0, 24.0], [-1.98, 0.96, 21.71], [-3.24, 3.01, 20.32], [-0.89, 2.9, 18.92], [-5.37, 2.99, 31.77], [-6.64, 1.0, 30.43], [-4.25, 0.99, 29.1], [-5.5, 3.0, 26.69], [-6.77, 1.0, 25.35], [-4.38, 1.0, 24.0], [-5.63, 3.03, 21.71], [-6.89, 0.98, 20.32], [-4.54, 1.09, 18.92]], "relaxed_positions_A": [[-1.82, 0.0, 6.63], [-3.65, 2.0, 6.63], [-3.65, 0.0, 8.63], [-1.82, 2.0, 8.63], [-1.82, 0.0, 10.63], [-3.65, 2.0, 10.63], [-3.63, -0.0, 12.63], [-1.81, 2.0, 12.62], [-1.8, 0.01, 14.61], [-3.61, 1.99, 14.64], [-3.56, -0.02, 16.73], [-1.75, 1.97, 16.55], [-5.47, 0.0, 6.63], [0.0, 2.0, 6.63], [0.0, 0.0, 8.63], [-5.47, 2.0, 8.63], [-5.47, 0.0, 10.63], [0.0, 2.0, 10.63], [0.02, -0.0, 12.63], [-5.45, 1.99, 12.62], [-5.45, -0.01, 14.61], [0.04, 2.0, 14.63], [0.09, 0.02, 16.73], [-5.39, 2.02, 16.55], [-1.9, 0.99, 31.85], [-3.17, 2.98, 30.51], [-0.78, 2.98, 29.19], [-2.03, 0.99, 26.78], [-3.3, 2.99, 25.43], [-0.91, 2.99, 24.09], [-2.05, 0.96, 21.76], [-3.36, 3.04, 20.39], [-1.06, 2.79, 18.97], [-5.55, 2.98, 31.85], [-6.82, 0.99, 30.51], [-4.43, 0.99, 29.19], [-5.68, 2.99, 26.78], [-6.95, 0.99, 25.43], [-4.56, 0.99, 24.09], [-5.7, 3.03, 21.76], [-7.01, 0.94, 20.39], [-4.71, 1.19, 18.97]], "largest_force_eV_per_A": 0.054}, "run_times": ["structure search with the learned potential PET-MAD and D3 (42 atoms): 58 s on 16 vCPUs (AMD EPYC).", "r²SCAN+rVV10 relaxation of a slab in our DFT code, 3 runs (18 to 42 atoms): 26 to 359 s each on 16 vCPUs (AMD EPYC, Intel Xeon).", "r²SCAN+rVV10 single point of a slab in our DFT code, 3 runs (18 to 42 atoms): 37 to 252 s each on 16 vCPUs (Intel Xeon)."]}